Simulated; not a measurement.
{"formula": "Pt6AgAuB2", "space_group": "P6/mmm", "property": "optical response and colour of a metal", "method": {"name": "r²SCAN", "program": "dft", "known_error": "In our tests on 21 metals, its reflectance near 633 nm missed the measured one by 4 percentage points in the median, but by 19 to 28 in copper, TiN and AuAl₂, and in an earlier test by 38 in VN."}, "notes": ["The spectrum is that of independent particles, without local fields or spin–orbit coupling. The free electrons' damping isn't calculated, but taken as 0.1 eV. The transitions between bands are smeared by 0.1 eV, and their lifetimes, which would smooth peaks and dips, are left out.", "A reflectance is a flat surface's at normal incidence, and the colour is that of its mirror reflection in daylight. They and ε are means over polarisations. The film is free-standing and has that mean ε, and the sunlight is AM1.5G. The sphere is far smaller than the wavelength, and a value for a range is a mean over photon energy.", "The lowest plasmon is taken as the first energy at which ε₁ rises through zero with an ε₂ under 2, or under 5 if that zero is sharp. The strongest peak of energy loss can lie far higher. Over 8 eV ε₁ often grazes zero, so the plasmon can be many eV wide, and another zero could have counted. Its energy hasn't been tested against measurement."], "structure": {"cell": {"a": 5.542, "c": 5.512}, "sites": [["Pt", "6i", 0.5, 0, 0.2576], ["Ag", "1a", 0, 0, 0], ["Au", "1b", 0, 0, 0.5], ["B", "2c", "1/3", "2/3", 0]], "relaxed_in": "r²SCAN", "starting_structure": "a calculated one, made by putting other elements into a structure from the Materials Project or the Crystallography Open Database and relaxing it with the learned potential PET-OMat"}, "values": {"unscreened_plasma_energy_of_free_electrons_eV": 5.87, "least_unscreened_plasma_energy_over_polarisations_eV": 5.47, "polarisation_of_plasmon_and_onset": "along c", "lowest_plasmon_eV": 16.91, "interband_onset_eV": null, "reflectance_percent": {"450 nm": 55, "550 nm": 57, "633 nm": 64, "650 nm": 66}, "permittivity_at_633_nm": {"ε1": -10, "ε2": 15}, "interband_ε2": {"0.5 eV": 33, "0.75 eV": 33, "1 eV": 37, "1.25 eV": 46, "1.5 eV": 26, "2 eV": 14, "3 eV": 10, "5 eV": 6.5}, "plasmonic_quality_−ε1/ε2_at_633_nm": 0.69, "colour_CIELAB": {"L*": 81, "a*": 3, "b*": 3, "C*": 4}, "sunlight_absorbed_by_an_opaque_piece_percent": 34, "daylight_through_a_10_nm_film_percent": 31, "width_of_hyperbolic_range_eV": 0.0, "absorption_of_a_small_sphere_in_water_um2_per_um3": {"400 to 700 nm": 20, "700 to 1350 nm": 3.8}, "mean_interband_ε2_from_800_to_2500_nm": 36}, "ground_state": {"method": "r²SCAN", "program": "dft", "energy_above_hull_meV_per_atom": 24, "magnetic_order": "none"}, "notes_on_the_results": {"notes": ["The free electrons' plasma energy is 5.87 eV (5.5 across c and 6.6 along c). The plasmon is given for light polarised along c, where the crystal conducts best. That polarisation's ε₁ first rises through zero at 2.09 eV, but with an ε₂ of 11 that is too damped to count as a plasmon. The lowest zero that is sharp, or has little loss, is the plasmon at 16.91 eV.", "Up to 8 eV, the mean ε₂ of the transitions between bands has local peaks of 47 at 1.2 eV and 6.6 at 7.1 eV. For light polarised along c, the ε₂ of the transitions between bands is already over 1 at 0.3 eV, the lowest energy that is looked at, so no onset is given. A clear window, in which it stays under 1 just above the plasmon, is looked for only where the plasmon lies under 5 eV.", "At 633 nm, by axis, ε is −13 + 17i across c and −4.0 + 9.9i along c. Depending on the polarisation, it reflects 69% across c and 52% along c, a contrast of 17 points.", "The absorption of a small sphere of it in water has no strong, clear peak between 0.5 and 5 eV, but rises to 59 μm² per μm³ by 5 eV. The sphere's plasmon needs ε₁ near −3.5 and a small ε₂.", "From 3.66 eV to 4.81 eV, ε₁ is negative for one polarisation and positive for another, and that is the widest of several such stretches. But to count as hyperbolic it has to be larger in size than ε₂ in both, and no such range is 0.05 eV wide. Within that stretch it comes nearest at 4.24 eV, where ε is 0.84 + 7.5i across c and −2.0 + 7.4i along c."]}, "run_times": {"this_property": ["r²SCAN single point with independent-particle optics (10 atoms, 8×8×8 k-mesh, 154 bands, k·p interpolation between the k-points): 1.8 min on 4 vCPUs (AMD EPYC)."]}}